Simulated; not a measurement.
{"material": "amorphous Ge₄₉Se₅₁", "nominal_atomic_percent": {"Ge": 49.0, "Se": 51.0}, "how_its_cells_were_made": "A learned potential (a NEP) cooled 6 melts of about 100 atoms (starting temperature 1200 K) at 0.7 K/ps, under 0.3 GPa, and another, PET-MAD, annealed them. VASP, in r²SCAN+rVV10 without spin, then relaxed each glass's atoms and volume at 0 K. The melts were cooled under a load, which was chosen to bring six trial glasses near their measured densities. So fast a quench leaves more disorder than a real glass has, and the composition may really crystallise or unmix.", "cell": "Number 3 of 6. One cell's values scatter about the glass's.", "atoms_in_the_cell": {"Ge": 49, "Se": 51}, "structure": {"method": "A learned potential's quench, last relaxed in r²SCAN+rVV10 by our DFT code.", "cubic_cell_side_angstrom": 13.812, "positions_angstrom": {"Ge": [[13.59, 3.57, 1.94], [11.37, 2.8, 8.69], [5.19, 8.92, 1.44], [9.21, 3.46, 7.18], [7.07, 10.18, 4.9], [13.14, 11.27, 0.91], [2.26, 4.22, 4.56], [10.3, 8.71, 5.65], [12.65, 10.38, 7.81], [0.82, 3.67, 9.52], [4.73, 6.23, 11.74], [2.61, 1.03, 3.37], [9.24, 0.69, 10.39], [2.08, 13.62, 10.09], [6.49, 6.31, 8.68], [9.8, 9.56, 9.72], [8.31, 7.89, 10.99], [5.13, 3.74, 1.1], [10.83, 0.63, 2.33], [11.9, 6.84, 0.58], [9.27, 11.33, 1.26], [2.15, 6.55, 3.61], [13.5, 0.59, 10.85], [5.66, 0.33, 9.84], [3.7, 7.56, 0.02], [10.53, 5.22, 3.49], [7.99, 1.07, 13.65], [7.43, 7.79, 1.53], [8.96, 11.35, 8.23], [8.13, 5.83, 2.94], [0.14, 7.95, 10.35], [6.12, 12.73, 6.36], [12.89, 4.58, 6.68], [1.38, 9.2, 6.08], [2.33, 12.11, 13.35], [7.07, 2.28, 4.67], [12.11, 13.13, 4.15], [2.61, 11.65, 4.56], [8.95, 7.63, 13.39], [4.53, 12.57, 0.82], [2.29, 6.13, 7.6], [6.78, 6.25, 4.95], [13.73, 1.13, 1.13], [12.38, 12.2, 9.55], [1.34, 8.31, 0.04], [4.38, 7.05, 4.78], [7.45, 3.99, 11.24], [2.65, 2.89, 12.46], [2.92, 13.34, 7.62]], "Se": [[5.55, 0.82, 0.05], [4.47, 13.01, 3.3], [6.56, 5.47, 13.24], [3.33, 1.91, 10.26], [11.69, 0.35, 0.07], [5.96, 8.19, 10.57], [2.12, 6.3, 9.97], [1.6, 13.77, 5.68], [8.52, 13.68, 2.12], [4.79, 9.31, 3.88], [4.0, 11.31, 6.74], [0.07, 6.31, 13.24], [12.38, 5.01, 9.17], [1.06, 9.73, 8.56], [8.56, 9.44, 2.98], [0.23, 3.03, 11.89], [8.39, 13.02, 11.98], [10.04, 5.52, 13.67], [4.12, 7.59, 7.16], [2.69, 3.9, 6.93], [0.43, 6.78, 6.23], [6.68, 11.67, 8.59], [13.46, 1.43, 8.5], [10.35, 13.32, 8.55], [12.29, 6.73, 2.95], [0.55, 9.37, 2.0], [7.62, 1.79, 9.08], [0.34, 12.98, 2.59], [11.41, 10.61, 11.08], [5.38, 4.43, 9.85], [10.62, 5.43, 5.89], [11.32, 11.18, 2.75], [2.1, 0.82, 0.09], [13.04, 10.3, 5.47], [8.87, 5.81, 9.97], [6.62, 4.28, 6.26], [3.49, 5.71, 1.6], [4.14, 2.93, 3.77], [0.26, 2.9, 4.28], [7.42, 3.63, 2.39], [11.17, 8.34, 8.1], [11.05, 3.22, 2.13], [10.96, 8.94, 0.01], [7.71, 8.12, 6.27], [9.66, 11.16, 5.98], [1.17, 9.61, 11.91], [9.39, 1.83, 5.41], [6.21, 10.87, 0.45], [10.77, 2.35, 11.03], [3.58, 12.11, 11.22], [4.87, 0.95, 7.45]]}}, "density": {"method": "The volume that VASP's r²SCAN+rVV10 gave after the learned potential's quench.", "known_error": "It was about 4% under the measured density in 32 chalcogenide glasses and films.", "g_per_cm3": 4.78}, "thermal_conductivity": {"method": "Calculated by the harmonic theory of Allen and Feldman, in r²SCAN+rVV10 without spin, by our plane-wave PAW DFT code. That relaxed the cell's atoms again at its volume, to 0.003 eV/Å, and found its force constants by perturbation theory, at 300 eV and Γ. They were interpolated to 4×4×4 wavevectors, with the long-ranged forces of the Born charges. A mode's diffusivity sums its couplings to the others by the heat flux, and we gave that sum's delta function a Gaussian's standard deviation of 0.41 meV, which is four spacings of the lower half of the modes. The modes have Bose–Einstein statistics, and the structure is frozen at every temperature. Anharmonicity, the long free paths of sound waves, any electrons' heat and a film's interfaces are left out.", "known_error": "It usually reads low, and it failed its check on changes. For about 35 chalcogenide glasses and films at room temperature, it gave a median of about 0.75 of the measured value, and 0.6 to 1.15 for eight in ten. Most bulk selenides read about 0.7, as did Ge₂Sb₂Te₅, the best-measured film, while one laboratory's films and two Te-rich glasses mostly read high. It followed the changes among bulk Ge–Ga–Se glasses, but among like tellurides it did worse than assuming none. Other temperatures are unchecked, and many such glasses soften or crystallise below 600 K.", "at_300_k_w_per_m_k": 0.216, "along_x_y_and_z_at_300_k_w_per_m_k": [0.228, 0.206, 0.212], "by_temperature_w_per_m_k": {"100 K": 0.187, "150 K": 0.203, "200 K": 0.21, "250 K": 0.214, "300 K": 0.216, "400 K": 0.218, "500 K": 0.219, "600 K": 0.219}}, "dielectric_response": {"method": "Perturbation theory in r²SCAN+rVV10 by our DFT code, on one shifted k-point, with the ions' part from the harmonic modes at Γ. One soft mode can dominate that part in a cell.", "known_error": "These weren't checked against measurements, and defect levels in a quenched cell's gap can inflate them. In 99 chalcogenide cells the electronic constant was a median 6% above that of a method in VASP, and the static one 9%. In this cell, the program warned that the k-points may be too few for this response.", "electronic_dielectric_constant": 11.7, "static_dielectric_constant": 25.7, "mean_born_charges_e": {"Ge": 2.21, "Se": -2.12}}, "run_times": ["r²SCAN+rVV10 relaxation, perturbation theory with a field and Allen–Feldman sums in our DFT code (100 atoms): 911 s on 16 vCPUs (AMD EPYC)."]}